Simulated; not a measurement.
{"formula": "Pd4Pt4Sb", "space_group": "I4/mmm", "property": "Mössbauer parameters", "of": {"nucleus": "121Sb"}, "method": {"name": "r²SCAN", "program": "dft", "known_error": "In our tests its isomer shifts missed 16 measured ones by 0.5 mm/s on average, and its quadrupole couplings missed 83 measured ones of various elements, three of them Sb's, by 10% in the median."}, "notes": ["The parameters are for atoms at rest. Velocities are for the γ ray of 37.13 keV. The coupling is eQVzz, for the ground level's tabulated quadrupole moment Q of −543 mb (Stone, IAEA, INDC(NDS)-0833, 2021).", "The isomer shift is against InSb, from the density at the nucleus by a straight line that is fitted to the measured shifts of 16 sites. In our tests that line put InSb itself at +0.47 mm/s, and not at zero. How well it ranks similar crystals hasn't been tested.", "Spin–orbit coupling is left out, which can move the gradients at and beside Pt and Sb. In our tests it moved some heavy elements' by next to nothing, and Bi's in Bi₂Se₃ by over half."], "values": {"sites": {"Sb": {"isomer_shift_mm_per_s": 1.84, "quadrupole_coupling_mm_per_s": -0.99, "Vzz_1e21_V_per_m2": 2.26, "asymmetry": 0, "Vzz_axis": "along c"}}}, "structure": {"cell": {"a": 8.358, "c": 4.001}, "sites": [["Pd", "8h", 0.3339, 0.3339, 0], ["Pt", "8i", 0.334, 0, 0], ["Sb", "2a", 0, 0, 0]], "relaxed_in": "r²SCAN", "starting_structure": "a calculated one from the Alexandria database"}, "ground_state": {"method": "r²SCAN", "program": "dft", "energy_above_hull_meV_per_atom": 6, "magnetic_order": "none"}, "notes_on_the_results": {"notes": ["By Löwdin's projections, Sb's valence shell holds 1.55 s and 3.11 p electrons, of which the p orbital along the axis of Vzz holds 1.02 electrons, and the two across it 1.05 each on average. These counts move charge from anions to cations, so they compare only between sites with like neighbours, and to about 0.03 electron. In our tests an imbalance of under 0.2 electron followed the gradient poorly. In a few test crystals an s electron was worth about −19 mm/s of shift, and a p electron +1."]}, "run_times": {"this_property": ["r²SCAN single point with electric field gradients (9 atoms, 2,880 k-points): 24 s on 16 vCPUs (AMD EPYC).", "r²SCAN single point with electric field gradients (9 atoms, 1,440 k-points): 33 s on 4 vCPUs (AMD EPYC).", "r²SCAN single point (9 atoms, 648 k-points): 25 s on 4 vCPUs (AMD EPYC).", "Together these used 10 vCPU-minutes."]}}